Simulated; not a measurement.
{"formula": "IrS2", "space_group": "Pnma", "property": "the gap and the moments in HISS, a hybrid with two range separations", "method": {"name": "a middle-range hybrid, starting from the crystal as relaxed in r²SCAN", "program": "dft", "run_in": "HISS", "in_general": "HISS has exact exchange only at middle range (Lucero et al., 2012). Spin–orbit coupling and zero-point motion are left out. Allowing for those, in our tests it usually beat HSE06 in main-group semiconductors above 1.5 eV (tetrahedral ones mostly within 0.3), copper and silver halides, and wide-gap ionic crystals, though there it stays too narrow. Narrower gaps were too wide, and transition-metal oxides' by up to 3 eV. The DFT code gives the levels and the moments, and our own scripts find the band edges among them.", "caveats": ["The authors of HISS fitted its three parameters partly to the band gaps of a small set of solids, and this crystal may have been among them."]}, "notes": ["The DFT code calculated the crystal as relaxed in r²SCAN, with no atom moved, in HISS, which has exact exchange only at middle range, on PBE: at most 36%, where two electrons are 0.8 Å apart, and none where they meet or are far apart."], "structure": {"cell": {"a": 19.947, "b": 3.58, "c": 5.655}, "sites": [["Ir", "4c", 0.0773, 0.25, 0.0733], ["Ir", "4c", 0.3039, 0.25, 0.0588], ["S", "4c", 0.1236, 0.25, 0.4531], ["S", "4c", 0.2633, 0.25, 0.6793], ["S", "4c", 0.3591, 0.25, 0.4366], ["S", "4c", 0.4914, 0.25, 0.7232]], "relaxed_in": "r²SCAN", "starting_structure": "a measured one from the Crystallography Open Database"}, "values": {"band_gap_by_HISS_in_eV": 1.35, "excess_of_the_least_direct_gap_over_the_band_gap_by_HISS_in_eV": 0.02}, "notes_on_the_results": {"notes": ["Band gap (HISS): 1.35 eV, indirect, from a point near k = (0, 0.14, 0) to Γ. At their nearest, the two edges' k-points lie 0.25 Å⁻¹ apart. The least direct gap is 1.37 eV, at Γ. r²SCAN's own gap is 0.63 eV, from a point near k = (0.08, 0.15, 0.19) to a point near k = (0, 0, 0.1), and its least direct gap is 0.74 eV. Here k is in the reciprocal axes of the conventional cell."]}, "run_times": {"this_calculation": ["HISS single point with band energies (24 atoms, 42 k-points, bands at 9 k-points): 2.8 min on 32 vCPUs (AMD EPYC)."]}}